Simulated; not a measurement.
{"title": "Ir dissolved in CoSi₂", "series": ["Guests in CoSi₂, between the sites", "Guests in CoSi₂, on the Co site", "Guests in CoSi₂, on the Si site", "Ir in silicides, between the sites", "Ir in silicides, on a metal's site", "Ir in silicides, on a non-metal's site"], "method": "Plane-wave PAW DFT in our DFT code, in a neutral periodic cell of the ideal crystal, of fixed size, at 0 K, with no zero-point energy or spin–orbit coupling. The learned potential PET-OMat-S 1.0 proposed starting structures, and gives none of the values. r²SCAN relaxed them with quicker settings: a 2×2×2 k-mesh, a smearing of 0.2 eV, coarser grids, larger cores for a host's late metals, and plane waves that fade out around 390 eV. r²SCAN's energies are single points at those structures, on a 5×5×5 mesh (interpolated from a coarser one) with that cutoff at 570 eV and a search for lower electronic and magnetic states, and are extrapolated from a smearing of 0.1 eV to none. PBEsol, RPBE and optB86b-vdW gave single points on the coarse mesh, with spin only where r²SCAN has moments and with those structures stretched to each one's own lattice, and take r²SCAN's correction for the mesh.", "definitions": "A solution energy is that of putting one guest atom in the crystal, and is positive where that costs energy. The guest comes from face-centred cubic Ir. A removed host atom goes to a reservoir at either of two limits. Each is where the host meets that pure element (hexagonal close-packed Co; diamond-cubic Si) or, if that comes first, where the other element's vacancies cost nothing. Each method has its own limits, which are named as in r²SCAN. These are outer bounds, which ignore antisites, the host's other compounds and any that the guest would form. A relaxation volume is by how much the defect would swell a free crystal, from the cell's pressure. The strain energy is roughly what that swelling would take off the solution energy, and hasn't been taken off. A route's highest saddle includes the making of any vacancy, and so is its activation energy in equilibrium, along its easiest direction. Routes and sites that aren't listed aren't compared, and may be lower.", "known_errors": "These solution energies haven't been checked against measurements. Interstitials' barriers in compounds haven't been checked against measurements. In compounds, activation energies were on average 51% off the measured ones, and 9 of 10 were too high. That misses our mark for the values. In tests, a final mesh 1.6 times as dense moved 9 solution energies by 0.03 eV on average (0.9% of their size, and 0.06 eV at most). Cells of twice the size moved 15 solution energies by 0.05 eV on average (1.4% of their size, and 0.19 eV at most). VASP in our DFT code's place moved 9 solution energies by 0.01 eV on average (0.3% of their size, and 0.03 eV at most).", "doubts": ["Some of these results are doubtful; see the notes after them."], "host": {"name": "CoSi₂", "structure": "fluorite", "space_group": "Fm-3m (225)", "r²SCAN lattice constants, Å": [5.316, 5.316, 5.316], "r²SCAN bulk modulus, GPa": 197, "supercell": "192 sites, at least 15.04 Å from their images", "formation energy, eV per atom": {"r²SCAN": -0.41, "PBEsol": -0.58, "RPBE": -0.41, "optB86b-vdW": -0.45}, "r²SCAN mean Bader charges, e": {"Co": -1.16, "Si": 0.58}, "r²SCAN chemical potentials, in eV from the pure elements'": {"Co-rich": {"Co": 0.0, "Si": -0.62}, "Si-rich": {"Co": -1.23, "Si": 0.0}}}, "sites": {"on the Co site": {"solution energy, eV": {"against pure Co": {"r²SCAN": -0.16, "PBEsol": 0.28, "RPBE": 0.01, "optB86b-vdW": 0.21}, "Co-rich": {"r²SCAN": -0.16, "PBEsol": 0.28, "RPBE": 0.01, "optB86b-vdW": 0.21}, "Si-rich": {"r²SCAN": -1.39, "PBEsol": -1.45, "RPBE": -1.23, "optB86b-vdW": -1.14}}, "agreement": "r²SCAN, PBEsol, RPBE and optB86b-vdW put its value against pure Co from -0.16 to 0.28 eV, a spread of 275% of r²SCAN's value, and differ on its sign.", "in r²SCAN": {"guest's nearest atoms' distances, Å": {"Si": [2.43, 2.43, 2.43, 2.43, 2.43, 2.43, 2.43, 2.43]}, "guest's Bader charge, e": -2.63, "guest's Bader volume, Å³": 23.6, "guest's moment, μB": 0.0, "relaxation volume, Å³": 8.0, "those distances in the perfect crystal, Å": {"Si": [2.3, 2.3, 2.3, 2.3, 2.3, 2.3, 2.3, 2.3]}, "guest's distance from the site, Å": 0.0, "largest move of a host atom, Å": 0.13, "strain energy of the fixed cell, eV": 0.02, "atoms around the guest (x y z from it, Å)": "Si 1.40 1.40 -1.40; Si 1.40 -1.40 -1.40; Si -1.40 1.40 -1.40; Si 1.40 -1.40 1.40; Si -1.40 1.40 1.40; Si -1.40 -1.40 1.40; Si -1.40 -1.40 -1.40; Si 1.40 1.40 1.40"}}, "on the Si site": {"solution energy, eV": {"against pure Si": {"r²SCAN": 0.74, "PBEsol": 1.01, "RPBE": 0.7, "optB86b-vdW": 0.81}, "Co-rich": {"r²SCAN": 0.12, "PBEsol": 0.14, "RPBE": 0.08, "optB86b-vdW": 0.13}, "Si-rich": {"r²SCAN": 0.74, "PBEsol": 1.01, "RPBE": 0.7, "optB86b-vdW": 0.81}}, "agreement": "r²SCAN, PBEsol, RPBE and optB86b-vdW put its value against pure Si from 0.70 to 1.01 eV, a spread of 42% of r²SCAN's value.", "in r²SCAN": {"guest's nearest atoms' distances, Å": {"Co": [2.32, 2.32, 2.33, 2.33], "Si": [2.69, 2.69, 2.69, 2.69, 2.69, 2.69]}, "guest's Bader charge, e": -0.59, "guest's Bader volume, Å³": 18.1, "guest's moment, μB": 0.0, "relaxation volume, Å³": 4.0, "those distances in the perfect crystal, Å": {"Co": [2.3, 2.3, 2.3, 2.3], "Si": [2.66, 2.66, 2.66, 2.66, 2.66, 2.66]}, "guest's distance from the site, Å": 0.0, "largest move of a host atom, Å": 0.03, "strain energy of the fixed cell, eV": 0.0, "atoms around the guest (x y z from it, Å)": "Co -1.34 1.34 1.34; Co 1.34 -1.34 1.34; Co 1.34 1.34 -1.34; Co -1.34 -1.34 -1.34; Si 2.68 0.00 0.00; Si 0.00 2.69 0.00; Si 0.00 0.00 2.69; Si 0.00 0.00 -2.69; Si 0.00 -2.69 0.00; Si -2.69 0.00 0.00"}}, "added, as an interstitial": {"solution energy, eV": {"r²SCAN": -0.79, "PBEsol": -0.68, "RPBE": -0.65, "optB86b-vdW": -0.5}, "agreement": "r²SCAN, PBEsol, RPBE and optB86b-vdW put it from -0.79 to -0.50 eV, a spread of 37% of r²SCAN's value.", "in r²SCAN": {"form": "The guest is on a site of Co, 0.01 Å from its centre. An atom of Co (5.9 Å from the guest) lies off the sites, 2.41 Å from an atom of Si.", "guest's nearest atoms' distances, Å": {"Si": [2.42, 2.42, 2.43, 2.43, 2.43, 2.43, 2.43, 2.43]}, "guest's Bader charge, e": -2.65, "guest's Bader volume, Å³": 23.7, "guest's moment, μB": 0.0, "relaxation volume, Å³": 10.8, "atoms around the guest (x y z from it, Å)": "Si -1.40 -1.39 1.40; Si -1.40 1.39 1.40; Si -1.39 1.40 -1.41; Si -1.39 -1.40 -1.41; Si 1.42 -1.40 1.39; Si 1.41 1.39 -1.41; Si 1.42 -1.39 -1.40; Si 1.42 1.40 1.39", "strain energy of the fixed cell, eV": 0.03}}}, "compared": {"Co-rich": {"lowest of these sites": {"r²SCAN": "interstitial", "PBEsol": "interstitial", "RPBE": "interstitial", "optB86b-vdW": "interstitial"}, "each route's highest saddle over the guest on its lowest site, eV": {"as an interstitial": {"r²SCAN": 3.04, "PBEsol": 2.99, "RPBE": 2.73, "optB86b-vdW": 2.84}, "by Co vacancies": {"r²SCAN": 5.12, "PBEsol": 5.65, "RPBE": 4.9, "optB86b-vdW": 5.09}, "by Si vacancies": {"r²SCAN": 4.5, "PBEsol": 4.19, "RPBE": 3.69, "optB86b-vdW": 3.75}}, "lowest of these routes": {"r²SCAN": "as an interstitial", "PBEsol": "as an interstitial", "RPBE": "as an interstitial", "optB86b-vdW": "as an interstitial"}}, "Si-rich": {"lowest of these sites": {"r²SCAN": "Co site", "PBEsol": "Co site", "RPBE": "Co site", "optB86b-vdW": "Co site"}, "each route's highest saddle over the guest on its lowest site, eV": {"as an interstitial": {"r²SCAN": 3.65, "PBEsol": 3.76, "RPBE": 3.31, "optB86b-vdW": 3.47}, "by Co vacancies": {"r²SCAN": 3.26, "PBEsol": 2.95, "RPBE": 3.0, "optB86b-vdW": 3.04}, "by Si vacancies": {"r²SCAN": 6.34, "PBEsol": 6.7, "RPBE": 5.51, "optB86b-vdW": 5.73}}, "lowest of these routes": {"r²SCAN": "by Co vacancies", "PBEsol": "by Co vacancies", "RPBE": "by Co vacancies", "optB86b-vdW": "by Co vacancies"}}}, "notes_on_the_results": {"doubts": ["The route by Co vacancies has doubts, which its own record lists.", "The route by Si vacancies has doubts, which its own record lists."]}, "run_times": ["r²SCAN relaxation of the perfect supercell, in our DFT code (192 atoms): 121 s on 16 vCPUs (AMD EPYC).", "r²SCAN single points at the full cutoff, on the fine mesh with a search for lower electronic states, and on the coarse mesh, in our DFT code, 3 runs (192 atoms): 1,009 to 1,578 s each on 32 vCPUs (AMD EPYC).", "single points in PBEsol, RPBE, optB86b-vdW, in our DFT code, 3 runs (192 atoms): 358 to 746 s each on 8 vCPUs (AMD EPYC).", "relaxations of a reference crystal or molecule in each functional, in our DFT code, 8 runs (1 to 8 atoms): 8 to 39 s each on 8 vCPUs (AMD EPYC).", "a search for single sites' forms with the learned potential PET-OMat-S 1.0, which only proposes structures, 2 runs (192 atoms): 67 to 82 s each on 4 vCPUs (AMD EPYC, Intel Xeon).", "r²SCAN relaxations of one site, in our DFT code, 2 runs (192 atoms): 317 to 1,218 s each on 8 vCPUs (AMD EPYC, Intel Xeon).", "a search for forms and paths with the learned potential PET-OMat-S 1.0, which only proposes structures, 2 runs (193 atoms): 3,780 to 4,353 s each on 8 vCPUs (AMD EPYC).", "a stretch of the search for the lowest path, which is many r²SCAN relaxations and elastic bands, in our DFT code, 5 runs (193 atoms): 2,752 to 4,646 s each on 16 vCPUs (AMD EPYC, Intel Xeon).", "a stretch of the search for the lowest path, which is many r²SCAN relaxations and elastic bands, in our DFT code, 2 runs (193 atoms): 504 to 1,034 s each on one H100.", "r²SCAN single points at the full cutoff, on the fine mesh with a search for lower electronic states, and on the coarse mesh, in our DFT code, 6 runs (193 atoms): 51 to 129 s each on one H100.", "single points in PBEsol, RPBE, optB86b-vdW, in our DFT code (193 atoms): 209 s on one H100."]}